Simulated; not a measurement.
{"material": "Tb on CdSe(0001)", "family": "semiconductors under one contact", "design": {"semiconductor": "CdSe", "face": "(0001)", "contact": "Tb"}, "name": "Tb on CdSe(0001)", "semiconductor": "CdSe", "semiconductor_face": "(0001)", "contact": "Tb", "contact_structure": "hcp", "contact_space_group": "P6_3/mmc", "spin": "none, so any magnetic order is left out", "terminating_element": null, "segregated_element": null, "method": "Periodic cells of alternating semiconductor and contact, each with two interfaces and its own orientation of the contact, which takes the strain. The learned potential PET-MAD chose each cell's endings and arrangement. Our DFT code then relaxed all but the semiconductor's middle in r²SCAN (PAW, 480 eV). A barrier joins r²SCAN's Fermi level to the bulk's HSE06 band edges through the electrostatic potential in that middle, with spin–orbit coupling in the valence edge. It is the named face's, and the interface energy is the mean of that face's and the opposite one's. The interface energy is against the bulk semiconductor and the strained contact, whose strain energy is the learned potential's, at the chemical potentials given, which are in the middle of any range that is left free, and against the pure element for any added atoms. That with no reservoir has each cell at the potentials that favour it least, of those that the two crystals allow. A relaxation has settled once its forces are under 0.12 eV/Å and the next step promises under 0.03 eV, or once they are under 0.35 eV/Å and two steps have gained under 0.03 eV.", "check_against_measurements": {"summary": "The calculated electron barriers were compared with 84 published values, for cleanly laid metals and a few silicides on 16 semiconductors, and their difference between two semiconductors under one contact was 0.42 eV off (root mean square), or 0.38 eV without two partly finished cases. Diamond, SiC, GaN and ZnO were then set aside, as their barriers had been 0.6 to 1.2 eV off in separate checks of changing the contact, and on the other eleven it was 0.30 eV off, against 0.58 eV for predicting none, with barriers that were 0.16 eV too low on average, and nearly 0.4 eV on ZnS, ZnTe and CdTe. The difference between two contacts on one III–V crystal was worse than predicting none, and so was that between two nitrides or other such compounds on Si or Ge. On Ge, counting a later comparison, six of the seven contacts that were calculated under 0.35 eV measure 0.49 to 0.60. The ordered alloys, InAs, GaSb, AlSb, AlP, BP, BAs, BeTe, CdSe, the polar faces of CdS, compound contacts on any of these but Si and Ge, hole barriers, interface energies and the effect of changing the face are unchecked.", "properties": {"electron barrier": {"bar": "missed, with an error in a change of 0.42 eV, against a bar of 0.40 and 1.50 for predicting no change, once two partly finished cases are counted", "least_change_taken_as_resolved": "0.45 eV"}}, "failed": {"a barrier's change between two contacts on one III–V crystal": "an error in a change of 0.22 eV, against a bar of 0.40 and 0.17 for predicting no change", "a barrier's change between two nitrides or other such compounds on Si or Ge": "an error in a change of 0.36 eV, against a bar of 0.40 and 0.26 for predicting no change"}}, "known_limit": "Where our DFT code holds a lanthanide's 4f shell in the core, it uses pslibrary's PAW files with an added f projector. That projector was set by agreement with VASP, so a repeat in VASP isn't wholly independent.", "notes": ["on this polar face the barrier is rough, as the potential's slope in the semiconductor's middle is followed in a straight line to the face", "the 4f electrons of Tb are held in the core, as for a trivalent atom", "every interface is clean and at 0 K; the search lets the outer 3 to 4 Å of each crystal mix, which for a reactive metal can take up most or all of the contact, as that may be only 11 Å thick", "the search is short and can miss the lowest arrangement, and the barriers have no image lowering or band bending", "the k-mesh is shifted to leave out the zone's centre, so states at a band's very edge aren't sampled; a negative barrier means that the Fermi level lies in the band, and its size is rough", "VASP supplied the band edges' small steps from the k-mesh to the true extrema, and the spin–orbit shift", "the learned potential was given Y in place of Tb", "the search could add or remove outer atoms, so the element that meets the contact needn't be the one that usually ends this face"], "caution": "Some of these results are doubtful; see the notes after them.", "electron_barrier_eV": -0.55, "hole_barrier_eV": 1.96, "hse06_band_gap_eV": 1.41, "interface_energy_J_per_m2": -3.08, "interface_energy_with_no_reservoir_J_per_m2": -2.47, "values_are": "means over the cells", "cells_without_a_result": 0, "barrier_standard_error_eV": 0.19, "barrier_standard_error_is": "from these cells' scatter", "chemical_potentials_against_the_elements_eV": {"Cd": -0.76, "Se": -0.76, "Tb": 0.0}, "cells": [{"contact_face": "(10-10)", "contact_strains_percent": [3.0, -3.5], "area_angstrom2": 81.8, "formula": "Cd35Se43Tb31", "electron_barrier_eV": -0.36, "hole_barrier_eV": 1.78, "interface_energy_J_per_m2": -3.17, "rough_electron_barrier_at_the_opposite_face_eV": -0.57, "depth_of_the_deepest_atom_whose_bonding_differs_from_the_bulks_angstrom": 4.6, "k_mesh": [4, 4, 1], "largest_force_eV_per_angstrom": 0.081, "relaxation_settled": true, "thickest_mixed_layer_angstrom": 5.5, "contact_atoms": 31, "contact_atoms_over_3.6_angstrom_from_the_semiconductors": 6, "structure_from_the_learned_potential": {"lattice_angstrom": [[0.0, 7.528, 0.0], [-10.865, -3.764, 0.0], [-3.636, -2.098, 38.082]], "species": ["Tb", "Se", "Tb", "Tb", "Tb", "Se", "Cd", "Se", "Se", "Se", "Tb", "Tb", "Tb", "Cd", "Cd", "Se", "Tb", "Tb", "Se", "Tb", "Cd", "Cd", "Se", "Se", "Se", "Se", "Se", "Cd", "Cd", "Cd", "Cd", "Cd", "Se", "Se", "Se", "Se", "Se", "Cd", "Cd", "Cd", "Cd", "Cd", "Se", "Se", "Se", "Se", "Se", "Cd", "Cd", "Cd", "Cd", "Cd", "Se", "Se", "Se", "Se", "Se", "Cd", "Cd", "Cd", "Cd", "Cd", "Se", "Se", "Se", "Se", "Se", "Cd", "Cd", "Cd", "Cd", "Cd", "Se", "Se", "Se", "Se", "Se", "Cd", "Cd", "Cd", "Cd", "Cd", "Tb", "Tb", "Se", "Se", "Se", "Se", "Tb", "Tb", "Tb", "Se", "Se", "Tb", "Tb", "Tb", "Tb", "Tb", "Tb", "Tb", "Tb", "Tb", "Tb", "Tb", "Tb", "Tb", "Tb", "Tb", "Tb"], "cartesian_positions_angstrom": [[-9.271, 2.501, -16.728], [-0.678, 0.674, -16.764], [-9.307, -1.282, -16.485], [-3.806, 0.62, -16.741], [-4.002, 4.416, -16.637], [-6.947, 4.475, -16.521], [-0.873, 4.417, -16.274], [-6.906, 0.671, -16.482], [-3.92, 2.424, -14.607], [-3.607, 6.299, -14.494], [-6.702, 2.655, -14.353], [-0.792, 6.892, -14.252], [-6.451, -1.127, -14.298], [-9.808, 0.525, -13.893], [-8.984, 4.8, -13.539], [-1.153, 1.591, -12.52], [-2.605, 4.049, -12.729], [-3.714, 0.406, -12.199], [-6.496, 0.794, -12.252], [-8.614, 2.34, -11.242], [-5.767, 4.471, -11.859], [-1.009, 6.179, -11.341], [-2.28, 3.728, -9.61], [-4.303, -0.045, -9.398], [-8.785, -0.076, -9.563], [-6.689, 3.652, -9.345], [-10.677, 3.61, -9.272], [-10.994, -1.223, -8.47], [-6.588, -1.256, -8.449], [-8.723, 2.132, -8.18], [-2.214, 6.137, -8.368], [-4.388, 2.471, -8.421], [-10.865, -1.255, -5.757], [-6.519, -1.255, -5.757], [-8.692, 2.509, -5.757], [-2.173, 6.273, -5.757], [-4.346, 2.509, -5.757], [-8.692, 0.0, -4.877], [-4.346, 0.0, -4.877], [-6.519, 3.764, -4.877], [0.0, 0.0, -4.877], [-2.173, 3.764, -4.877], [-8.692, 0.0, -2.212], [-4.346, 0.0, -2.212], [-6.519, 3.764, -2.212], [0.0, 0.0, -2.212], [-2.173, 3.764, -2.212], [-10.865, -1.255, -1.332], [-6.519, -1.255, -1.332], [-8.692, 2.509, -1.332], [-2.173, 6.273, -1.332], [-4.346, 2.509, -1.332], [-10.865, -1.255, 1.332], [-6.519, -1.255, 1.332], [-8.692, 2.509, 1.332], [-2.173, 6.273, 1.332], [-4.346, 2.509, 1.332], [-8.692, 0.0, 2.212], [-4.346, 0.0, 2.212], [-6.519, 3.764, 2.212], [0.0, 0.0, 2.212], [-2.173, 3.764, 2.212], [-8.692, 0.0, 4.877], [-4.346, 0.0, 4.877], [-6.519, 3.764, 4.877], [0.0, 0.0, 4.877], [-2.173, 3.764, 4.877], [-10.865, -1.255, 5.757], [-6.519, -1.255, 5.757], [-8.692, 2.509, 5.757], [-2.173, 6.273, 5.757], [-4.346, 2.509, 5.757], [-11.061, -1.381, 8.384], [-6.773, -1.066, 8.413], [-8.659, 2.438, 8.518], [-2.007, 6.322, 8.47], [-4.519, 2.444, 8.455], [-2.375, 3.781, 8.863], [-4.384, -0.212, 8.711], [-6.594, 3.984, 8.992], [-10.569, 3.914, 9.818], [-9.994, 0.442, 9.961], [-8.566, 2.359, 11.808], [-0.562, 2.27, 12.102], [-2.836, 0.536, 11.946], [-2.829, 4.053, 11.879], [-6.681, 4.326, 11.908], [-6.719, 0.349, 12.007], [-0.984, 6.054, 12.162], [-4.677, -1.438, 12.804], [-4.855, 2.304, 12.806], [-10.222, 0.486, 13.791], [-10.2, -3.427, 13.777], [-7.345, 4.2, 14.816], [-7.347, 0.431, 14.83], [-2.281, 0.432, 14.949], [-2.269, 4.162, 14.937], [-10.295, 2.301, 16.041], [-10.298, -1.467, 15.992], [-4.79, -1.471, 16.25], [-4.814, 2.311, 16.249], [-7.585, 2.317, 17.891], [-2.082, 6.06, 18.182], [-7.58, -1.457, 17.845], [-2.093, 2.316, 18.206], [-5.006, 4.138, 19.253], [-10.106, -3.321, 19.262], [-5.002, 0.465, 19.238], [-10.077, 0.424, 19.232]]}, "structure_relaxed_in_r2scan": {"lattice_angstrom": [[0.0, 7.528, 0.0], [-10.865, -3.764, 0.0], [-3.571, -2.109, 38.116]], "species": ["Tb", "Se", "Tb", "Tb", "Tb", "Se", "Cd", "Se", "Se", "Se", "Tb", "Tb", "Tb", "Cd", "Cd", "Se", "Tb", "Tb", "Se", "Tb", "Cd", "Cd", "Se", "Se", "Se", "Se", "Se", "Cd", "Cd", "Cd", "Cd", "Cd", "Se", "Se", "Se", "Se", "Se", "Cd", "Cd", "Cd", "Cd", "Cd", "Se", "Se", "Se", "Se", "Se", "Cd", "Cd", "Cd", "Cd", "Cd", "Se", "Se", "Se", "Se", "Se", "Cd", "Cd", "Cd", "Cd", "Cd", "Se", "Se", "Se", "Se", "Se", "Cd", "Cd", "Cd", "Cd", "Cd", "Se", "Se", "Se", "Se", "Se", "Cd", "Cd", "Cd", "Cd", "Cd", "Tb", "Tb", "Se", "Se", "Se", "Se", "Tb", "Tb", "Tb", "Se", "Se", "Tb", "Tb", "Tb", "Tb", "Tb", "Tb", "Tb", "Tb", "Tb", "Tb", "Tb", "Tb", "Tb", "Tb", "Tb", "Tb"], "cartesian_positions_angstrom": [[-9.268, 2.475, -16.73], [-0.661, 0.674, -16.826], [-9.297, -1.332, -16.451], [-3.853, 0.602, -16.783], [-4.006, 4.424, -16.654], [-6.921, 4.468, -16.538], [-0.878, 4.372, -16.249], [-6.87, 0.664, -16.495], [-3.846, 2.432, -14.642], [-3.618, 6.295, -14.546], [-6.64, 2.63, -14.391], [-0.788, 6.865, -14.296], [-6.452, -1.139, -14.338], [-9.92, 0.457, -13.866], [-8.989, 4.712, -13.559], [-1.161, 1.595, -12.498], [-2.584, 4.042, -12.738], [-3.735, 0.411, -12.254], [-6.525, 0.769, -12.268], [-8.61, 2.347, -11.309], [-5.774, 4.462, -11.907], [-1.017, 6.246, -11.386], [-2.261, 3.755, -9.56], [-4.311, -0.017, -9.384], [-8.77, -0.05, -9.516], [-6.666, 3.673, -9.36], [-10.709, 3.641, -9.245], [-10.986, -1.232, -8.514], [-6.575, -1.24, -8.488], [-8.703, 2.216, -8.217], [-2.212, 6.175, -8.408], [-4.368, 2.489, -8.456], [-10.865, -1.255, -5.757], [-6.519, -1.255, -5.757], [-8.692, 2.509, -5.757], [-2.173, 6.273, -5.757], [-4.346, 2.509, -5.757], [-8.692, 0.0, -4.877], [-4.346, 0.0, -4.877], [-6.519, 3.764, -4.877], [0.0, 0.0, -4.877], [-2.173, 3.764, -4.877], [-8.692, 0.0, -2.212], [-4.346, 0.0, -2.212], [-6.519, 3.764, -2.212], [0.0, 0.0, -2.212], [-2.173, 3.764, -2.212], [-10.865, -1.255, -1.332], [-6.519, -1.255, -1.332], [-8.692, 2.509, -1.332], [-2.173, 6.273, -1.332], [-4.346, 2.509, -1.332], [-10.865, -1.255, 1.332], [-6.519, -1.255, 1.332], [-8.692, 2.509, 1.332], [-2.173, 6.273, 1.332], [-4.346, 2.509, 1.332], [-8.692, 0.0, 2.212], [-4.346, 0.0, 2.212], [-6.519, 3.764, 2.212], [0.0, 0.0, 2.212], [-2.173, 3.764, 2.212], [-8.692, 0.0, 4.877], [-4.346, 0.0, 4.877], [-6.519, 3.764, 4.877], [0.0, 0.0, 4.877], [-2.173, 3.764, 4.877], [-10.865, -1.255, 5.757], [-6.519, -1.255, 5.757], [-8.692, 2.509, 5.757], [-2.173, 6.273, 5.757], [-4.346, 2.509, 5.757], [-11.082, -1.364, 8.392], [-6.736, -1.064, 8.393], [-8.648, 2.457, 8.437], [-2.019, 6.34, 8.452], [-4.526, 2.473, 8.42], [-2.381, 3.801, 8.962], [-4.372, -0.158, 8.794], [-6.607, 3.986, 9.092], [-10.498, 3.914, 9.791], [-9.928, 0.483, 9.906], [-8.604, 2.319, 11.952], [-0.58, 2.269, 12.1], [-2.853, 0.508, 11.909], [-2.838, 4.07, 11.818], [-6.681, 4.271, 11.889], [-6.718, 0.347, 11.997], [-0.966, 6.05, 12.118], [-4.717, -1.442, 12.846], [-4.823, 2.288, 12.899], [-10.208, 0.488, 13.779], [-10.209, -3.423, 13.772], [-7.359, 4.2, 14.832], [-7.345, 0.41, 14.843], [-2.259, 0.458, 14.944], [-2.238, 4.116, 14.932], [-10.239, 2.308, 16.05], [-10.312, -1.463, 16.002], [-4.797, -1.488, 16.224], [-4.815, 2.295, 16.266], [-7.57, 2.313, 17.962], [-2.08, 6.021, 18.131], [-7.589, -1.471, 17.868], [-2.075, 2.318, 18.207], [-4.929, 4.09, 19.252], [-10.163, -3.312, 19.25], [-4.926, 0.46, 19.227], [-10.133, 0.424, 19.22]]}}, {"contact_face": "(0001)", "contact_strains_percent": [3.0, 3.0], "area_angstrom2": 49.1, "formula": "Cd21Se26Tb18", "electron_barrier_eV": -0.73, "hole_barrier_eV": 2.15, "interface_energy_J_per_m2": -2.99, "rough_electron_barrier_at_the_opposite_face_eV": -0.01, "depth_of_the_deepest_atom_whose_bonding_differs_from_the_bulks_angstrom": 4.2, "k_mesh": [4, 4, 1], "largest_force_eV_per_angstrom": 0.081, "relaxation_settled": true, "thickest_mixed_layer_angstrom": 2.0, "contact_atoms": 18, "contact_atoms_over_3.6_angstrom_from_the_semiconductors": 4, "structure_from_the_learned_potential": {"lattice_angstrom": [[0.0, 7.528, 0.0], [-6.519, -3.764, 0.0], [0.942, 0.971, 38.579]], "species": ["Tb", "Tb", "Tb", "Tb", "Se", "Se", "Se", "Tb", "Tb", "Tb", "Se", "Cd", "Cd", "Cd", "Se", "Se", "Se", "Cd", "Cd", "Cd", "Se", "Se", "Se", "Cd", "Cd", "Cd", "Se", "Se", "Se", "Cd", "Cd", "Cd", "Se", "Se", "Se", "Cd", "Cd", "Cd", "Se", "Se", "Se", "Cd", "Cd", "Cd", "Se", "Se", "Se", "Cd", "Cd", "Cd", "Tb", "Se", "Tb", "Tb", "Se", "Se", "Se", "Tb", "Tb", "Tb", "Tb", "Tb", "Tb", "Tb", "Tb"], "cartesian_positions_angstrom": [[-4.362, 4.057, -17.766], [-1.049, 2.155, -17.529], [-4.253, 0.309, -17.442], [-1.189, 5.803, -17.266], [-6.398, -3.5, -15.712], [-3.268, 2.566, -15.654], [-6.349, 0.031, -15.54], [-4.37, -1.864, -14.386], [-1.937, 0.871, -13.931], [-5.532, 2.036, -13.862], [-1.812, 5.762, -13.09], [-4.335, 0.004, -11.801], [-3.213, 3.209, -11.864], [-5.946, -2.69, -11.82], [-2.182, 3.765, -9.414], [-6.506, -3.755, -9.384], [-4.356, 0.002, -9.176], [-6.587, -1.29, -8.39], [-2.147, 6.244, -8.426], [-4.33, 2.582, -8.382], [-6.519, -1.255, -5.757], [-2.173, 6.273, -5.757], [-4.346, 2.509, -5.757], [-4.346, 0.0, -4.877], [0.0, 0.0, -4.877], [-2.173, 3.764, -4.877], [-4.346, 0.0, -2.212], [0.0, 0.0, -2.212], [-2.173, 3.764, -2.212], [-6.519, -1.255, -1.332], [-2.173, 6.273, -1.332], [-4.346, 2.509, -1.332], [-6.519, -1.255, 1.332], [-2.173, 6.273, 1.332], [-4.346, 2.509, 1.332], [-4.346, 0.0, 2.212], [0.0, 0.0, 2.212], [-2.173, 3.764, 2.212], [-4.346, 0.0, 4.877], [0.0, 0.0, 4.877], [-2.173, 3.764, 4.877], [-6.519, -1.255, 5.757], [-2.173, 6.273, 5.757], [-4.346, 2.509, 5.757], [-6.511, -1.311, 8.698], [-2.259, 6.383, 8.481], [-4.373, 2.519, 8.318], [-2.227, 3.821, 9.027], [-4.396, 0.26, 9.702], [-6.446, 3.389, 9.718], [-5.971, -1.722, 11.565], [-3.54, 4.332, 11.556], [-2.205, -0.743, 11.692], [-4.821, 2.048, 12.336], [-0.806, 5.054, 13.37], [-1.507, 1.474, 13.402], [-4.374, -0.52, 13.596], [-3.327, 4.673, 14.728], [-0.074, 3.089, 15.357], [-0.104, 6.964, 15.342], [-3.317, 1.208, 15.599], [-1.163, 1.215, 18.336], [-4.455, -0.644, 18.198], [-1.241, 4.997, 18.118], [-4.509, 3.124, 18.199]]}, "structure_relaxed_in_r2scan": {"lattice_angstrom": [[0.0, 7.528, 0.0], [-6.519, -3.764, 0.0], [0.977, 1.015, 38.569]], "species": ["Tb", "Tb", "Tb", "Tb", "Se", "Se", "Se", "Tb", "Tb", "Tb", "Se", "Cd", "Cd", "Cd", "Se", "Se", "Se", "Cd", "Cd", "Cd", "Se", "Se", "Se", "Cd", "Cd", "Cd", "Se", "Se", "Se", "Cd", "Cd", "Cd", "Se", "Se", "Se", "Cd", "Cd", "Cd", "Se", "Se", "Se", "Cd", "Cd", "Cd", "Se", "Se", "Se", "Cd", "Cd", "Cd", "Tb", "Se", "Tb", "Tb", "Se", "Se", "Se", "Tb", "Tb", "Tb", "Tb", "Tb", "Tb", "Tb", "Tb"], "cartesian_positions_angstrom": [[-4.376, 4.04, -17.776], [-1.061, 2.113, -17.608], [-4.24, 0.284, -17.479], [-1.222, 5.808, -17.244], [-6.421, -3.486, -15.724], [-3.249, 2.573, -15.657], [-6.347, 0.024, -15.552], [-4.347, -1.878, -14.402], [-1.952, 0.838, -13.926], [-5.529, 2.057, -13.911], [-1.83, 5.74, -13.054], [-4.356, -0.043, -11.821], [-3.146, 3.197, -11.901], [-5.996, -2.674, -11.855], [-2.166, 3.782, -9.392], [-6.489, -3.74, -9.377], [-4.344, 0.03, -9.172], [-6.568, -1.273, -8.417], [-2.138, 6.268, -8.453], [-4.316, 2.598, -8.404], [-6.519, -1.255, -5.757], [-2.173, 6.273, -5.757], [-4.346, 2.509, -5.757], [-4.346, 0.0, -4.877], [0.0, 0.0, -4.877], [-2.173, 3.764, -4.877], [-4.346, 0.0, -2.212], [0.0, 0.0, -2.212], [-2.173, 3.764, -2.212], [-6.519, -1.255, -1.332], [-2.173, 6.273, -1.332], [-4.346, 2.509, -1.332], [-6.519, -1.255, 1.332], [-2.173, 6.273, 1.332], [-4.346, 2.509, 1.332], [-4.346, 0.0, 2.212], [0.0, 0.0, 2.212], [-2.173, 3.764, 2.212], [-4.346, 0.0, 4.877], [0.0, 0.0, 4.877], [-2.173, 3.764, 4.877], [-6.519, -1.255, 5.757], [-2.173, 6.273, 5.757], [-4.346, 2.509, 5.757], [-6.536, -1.277, 8.688], [-2.25, 6.403, 8.467], [-4.365, 2.547, 8.296], [-2.238, 3.851, 9.094], [-4.412, 0.28, 9.662], [-6.429, 3.434, 9.687], [-5.977, -1.7, 11.595], [-3.562, 4.321, 11.548], [-2.226, -0.741, 11.711], [-4.771, 2.031, 12.386], [-0.776, 5.04, 13.315], [-1.588, 1.53, 13.366], [-4.351, -0.538, 13.635], [-3.327, 4.617, 14.712], [-0.074, 3.047, 15.37], [-0.054, 6.952, 15.328], [-3.322, 1.22, 15.663], [-1.102, 1.195, 18.296], [-4.397, -0.709, 18.121], [-1.27, 4.942, 18.046], [-4.487, 3.114, 18.252]]}}], "notes_on_the_results": {"notes": ["in cells 1 and 2 the two interfaces together are rich in the semiconductor's anions, as the search could choose among a face's endings and add atoms; a real contact with fewer to draw on could have another barrier", "at electron barriers under 0.16 eV the Fermi level is inside r²SCAN's own conduction band, whose electrons may hold the barrier up", "in all of its cells the two crystals have mixed, so the interface isn't abrupt: the barrier there is that of the mixed layer found, and not of the contact's own crystal and face, and the interface energy includes the heat of that reaction, as far as this thin cell and short search let it go", "the search could add or remove atoms at the chemical potentials given, as if from a reservoir, and the interface energy includes what that gained; had the two crystals been their only source, with pure elements left over, the same cells would give −2.47 J/m², or less if those elements reacted in turn", "the calculated gap is 0.2 to 0.4 eV narrower than the measured one"]}, "run_times": ["structure search with the learned potential PET-MAD, 2 runs (65 to 109 atoms): 361 to 513 s each on 16 vCPUs (AMD EPYC, Intel Xeon).", "r²SCAN relaxation in our DFT code, 2 runs (65 to 109 atoms): 54 to 332 s each on 16 vCPUs (AMD EPYC, Intel Xeon).", "r²SCAN single point in our DFT code (109 atoms): 1,522 s on 16 vCPUs (AMD EPYC).", "r²SCAN single point in our DFT code (65 atoms): 103 s on 16 vCPUs (AMD EPYC)."]}